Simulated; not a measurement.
{"what": "The passage of one Sn atom through monolayer 1H-MoTe₂ with no defect.", "series": ["Metals through monolayer 1H-MoTe₂ with no defect (the metal changes)", "Sn through openings in monolayer 1H-MoTe₂ (the opening changes)", "Sn through sheets with no defect (the sheet changes)"], "method": "Plane-wave PAW DFT in our DFT code, with a smooth cutoff about 450 eV, Gaussian smearing of 0.01 eV, a dipole correction and a search for lower electronic states at each minimum and top. Structures, and every value that names no other method, are from r²SCAN+rVV10 on Γ alone, at its own lattice constant. The values of HSE06+rVV10, rev-vdW-DF2, RPBE are single points at those structures, and not their own minima or saddles. HSE06's rVV10 has our DFT code's own fitted damping. RPBE has no dispersion. Each value under energies includes the change that r²SCAN+rVV10 gave on a Γ-centred 3×3 k-mesh. The periodic cell is neutral, with one guest, and the sheet free-standing, with no substrate, metal film or field. Energies are static, with no zero-point or thermal terms, and with collinear spin and no spin–orbit coupling.", "search": "The learned potential PET-MAD-S 1.6 proposed the structures: it dropped the atom on up to ten spots of each face (or of one, where they're alike) and put it at 16 random places in the sheet, all within 2.6 Å of the cell's middle, and relaxed 7 ways through, of which 2 had their minima relaxed in DFT. The minima and tops given here were then relaxed in r²SCAN+rVV10, with every atom free and the cell fixed, the tops by a climbing elastic band. The atom was also dropped on any of the usual sites that those lacked in r²SCAN+rVV10 itself. The path is the lowest over all those hops, which may be joined through copies by symmetry. Hops that looked far lower than the highest weren't climbed. No path was tried on which the atom stays behind in place of one of the sheet's, so a lower route may exist.", "lab_check": "The barriers are unchecked, as we found no measured one for a metal's passage through a known opening. Against related measurements, mostly on supported sheets or bulk crystals, r²SCAN+rVV10 missed two of our marks. Taking a top under the free atom's energy plus 0.3 eV as passable, it gave 4 of 5 reported outcomes (3 of them inferred with DFT's help), but not the only one that was blocked, Au at bilayer silica. For K on graphene it gave a binding 46% (0.46 eV) stronger, and a height just over 7% lower, than those on graphite, against marks of 25% and 7%. It met our marks on 6 bond lengths in graphene's holes (1.2% off on average; 4 are EXAFS fits of N-doped carbon powders) and on adatoms' sites and magnetism (5 of 6 right, but not Co's site).", "known_errors": "The search can miss a lower path or minimum. A second one, with other random starts and twice the effort, moved 5 of 58 random cases' barriers by over 0.1 eV: one down by 0.4 eV (53%), and four up by 8 to 14%. Another learned potential led DFT to a barrier over 0.1 eV lower in 2 of 27 (by 4 to 5%), and to such a deeper minimum in 1 of 28 (by 7% of its binding). Cells about twice as large moved 10 barriers by 0.05 eV on average (1.5% of their mean, but 45% of the smallest), and their binding energies by up to 7%, though the cases that depend most on the k-mesh weren't among them. In 4 cases VASP, on the same structures, differed by up to 0.02 eV in the barrier (at most 8%) and up to 0.13 eV in the binding energy (29% of that one).", "definitions": "A minimum counts if the guest has pulled none of the sheet's atoms from its place, or else only where no other was found. A landing is the lowest such one that an atom dropped from that side relaxed into, which can lie within the sheet, or at which the proposed paths stopped at over 2.3 Å from the middle on that side, if the way from there has the same top. A barrier is the path's top over that landing, so it leaves out the energy to get away again afterwards. The binding energy is the free atom's and the empty sheet's, less that of the deepest minimum that counts, which needn't lie on the path. A height is over the sheet's middle plane, as that lies about the atom. The solid metal is β-Sn.", "doubts": ["Some of these results are doubtful; see the notes after them."], "empty_sheet": {"cell": "Mo21Te42", "unstrained_lattice_constant_A": 3.54, "faces_are_alike": true, "widest_straight_channel_radius_to_the_nuclei_A": 2.04, "cell_moment_muB": {"r²SCAN+rVV10": 0.0, "HSE06+rVV10": 0.0, "rev-vdW-DF2": 0.0, "RPBE": 0.0}, "highest_filled_and_lowest_empty_level_from_the_upper_vacuum_eV": {"r²SCAN+rVV10": [-5.07, -3.9], "HSE06+rVV10": [-5.31, -3.77]}}, "free_atom_moment_muB": {"r²SCAN+rVV10": 2.0, "HSE06+rVV10": 2.0, "rev-vdW-DF2": 2.0, "RPBE": 2.0}, "outcome": "A trap lies on the path, out of which the atom has to climb about 2.5 eV in r²SCAN+rVV10, more than the barrier from above. In r²SCAN+rVV10 the cell's moment is 2 μB at the upper landing and 0 at the top, so the barrier assumes that the spin changes freely on the way.", "energies": {"barrier_from_above_eV": {"r²SCAN+rVV10": 2.36, "HSE06+rVV10": 2.02, "rev-vdW-DF2": 2.42, "RPBE": 2.53}, "binding_energy_eV": {"r²SCAN+rVV10": 1.2, "HSE06+rVV10": 1.23, "rev-vdW-DF2": 1.17, "RPBE": 0.7}, "top_over_the_free_atom_eV": {"r²SCAN+rVV10": 1.16, "HSE06+rVV10": 0.79, "rev-vdW-DF2": 1.24, "RPBE": 1.83}, "deepest_minimum_over_the_solid_metal_eV": {"r²SCAN+rVV10": 2.19}, "top_over_the_solid_metal_eV": {"r²SCAN+rVV10": 4.55}}, "landing_from_above": {"height_A": 4.56, "nearest_neighbours_A": {"Te": [2.83]}, "guest_hirshfeld_moment_muB": 1.36, "guest_bader_charge_e": 0.15, "largest_move_of_a_sheet_atom_A": 0.09, "cell_moment_muB": {"r²SCAN+rVV10": 2.0, "HSE06+rVV10": 2.0, "rev-vdW-DF2": 2.0, "RPBE": 2.0}, "highest_filled_and_lowest_empty_level_from_the_upper_vacuum_eV": {"r²SCAN+rVV10": [-4.58, -3.9], "HSE06+rVV10": [-4.74, -3.77]}}, "top_of_the_path": {"nearest_neighbours_A": {"Te": [2.63, 2.83, 2.86], "Mo": [2.67, 3.0]}, "guest_hirshfeld_moment_muB": 0.03, "guest_bader_charge_e": 0.54, "sheet_bonds_opened": ["Mo–Te from 2.72 to 3.30 Å", "Mo–Te from 2.72 to 4.56 Å", "Mo–Te from 2.72 to 4.91 Å"], "sheet_bonds_made": ["Mo–Mo from 3.54 to 2.76 Å", "Mo–Mo from 3.54 to 2.77 Å"], "largest_move_of_a_sheet_atom_A": 1.79, "cell_moment_muB": {"r²SCAN+rVV10": 0.0, "HSE06+rVV10": 2.0, "rev-vdW-DF2": 0.0, "RPBE": 0.0}, "highest_filled_and_lowest_empty_level_from_the_upper_vacuum_eV": {"r²SCAN+rVV10": [-4.81, -4.47], "HSE06+rVV10": [-5.12, -4.3]}, "energy_of_bending_the_sheet_alone_eV": 5.77}, "lower_minimum_with_an_atom_of_the_sheet_out_of_its_place": {"under_the_deepest_that_counts_eV": 0.29, "height_A": 1.91, "from_the_axis_A": 2.04, "nearest_neighbours_A": {"Te": [2.58], "Mo": [2.81, 2.81, 2.81]}, "sheet_bonds_opened": ["Mo–Te from 2.72 to 4.95 Å", "Mo–Te from 2.72 to 4.94 Å", "Mo–Te from 2.72 to 4.96 Å"]}, "path": {"about": "From above to below, in r²SCAN+rVV10, without the finer mesh. Energies count from the landing from above, and the images' include the smearing's entropy.", "steps": [{"minimum_eV": 0.0, "height_A": 4.56, "nearest_neighbours_A": {"Te": [2.83]}}, {"hop": "climbed", "top_eV": 1.99, "images_height_A": [4.56, 4.51, 4.17, 3.84, 3.14, 2.51, 1.74, 1.72, 1.91], "images_eV": [0.0, 0.01, 0.23, 1.46, 1.99, 1.98, 0.81, 0.11, -0.29], "images_cell_moment_muB": [2.0, 2.0, 2.0, 2.0, 0.0, 0.0, 0.0, 2.0, 2.0]}, {"minimum_eV": -0.29, "height_A": 1.91, "nearest_neighbours_A": {"Te": [2.58], "Mo": [2.81, 2.81, 2.81]}}, {"hop": "climbed", "top_eV": 2.25, "images_height_A": [1.91, 1.77, 1.54, 1.34, 1.0, 0.77, 0.58, 0.3, 0.0], "images_eV": [-0.29, -0.13, 0.51, 1.26, 2.25, 1.99, 1.73, 0.89, 0.39], "images_cell_moment_muB": [2.0, 2.0, 0.0, 0.0, 0.0, 0.0, 0.0, 0.0, 0.0]}, {"minimum_eV": 0.39, "height_A": 0.0, "nearest_neighbours_A": {"Mo": [2.6, 2.77, 3.07], "Te": [2.73, 2.73]}}, {"hop": "a copy of another by symmetry", "top_eV": 2.25, "images_height_A": [-0.0, -0.3, -0.58, -0.77, -1.0, -1.34, -1.54, -1.77, -1.91], "images_eV": [0.39, 0.89, 1.73, 1.99, 2.25, 1.26, 0.51, -0.13, -0.29], "images_cell_moment_muB": [0.0, 0.0, 0.0, 0.0, 0.0, 0.0, 0.0, 2.0, 2.0]}, {"minimum_eV": -0.29, "height_A": -1.91, "nearest_neighbours_A": {"Te": [2.58], "Mo": [2.81, 2.81, 2.81]}}, {"hop": "a copy of another by symmetry", "top_eV": 1.99, "images_height_A": [-1.91, -1.72, -1.74, -2.51, -3.14, -3.84, -4.17, -4.51, -4.56], "images_eV": [-0.29, 0.11, 0.81, 1.98, 1.99, 1.46, 0.23, 0.01, 0.0], "images_cell_moment_muB": [2.0, 2.0, 0.0, 0.0, 0.0, 2.0, 2.0, 2.0, 2.0]}, {"minimum_eV": 0.0, "height_A": -4.56, "nearest_neighbours_A": {"Te": [2.83]}}], "higher_paths_tops_eV": [2.61, 2.67]}, "structures": {"about": "Cartesian positions in Å, from r²SCAN+rVV10, of the guest and of 24 of the sheet's atoms about its way.", "cell": [[15.928, 3.065, 0.0], [-10.619, 12.261, 0.0], [0.0, 0.0, 18.0]], "empty": ["Mo 0.00 2.04 0.00", "Te 1.77 1.02 1.80", "Te 1.77 1.02 -1.80", "Te 0.00 4.09 1.80", "Te 0.00 4.09 -1.80", "Mo 3.54 2.04 0.00", "Mo -3.54 -4.09 0.00", "Te -1.77 -5.11 1.80", "Te -1.77 -5.11 -1.80", "Te -3.54 -2.04 1.80", "Te -3.54 -2.04 -1.80", "Mo 0.00 -4.09 0.00", "Te 1.77 -5.11 1.80", "Te 1.77 -5.11 -1.80", "Mo -1.77 -1.02 0.00", "Te 0.00 -2.04 1.80", "Te 0.00 -2.04 -1.80", "Mo -3.54 2.04 0.00", "Te -1.77 1.02 1.80", "Te -1.77 1.02 -1.80", "Mo 3.54 -4.09 0.00", "Mo 1.77 -1.02 0.00", "Te 3.54 -2.04 1.80", "Te 3.54 -2.04 -1.80"], "landing_from_above": ["Sn 0.01 -2.08 4.53", "Mo 0.00 2.02 0.00", "Te 1.77 1.02 1.81", "Te 1.77 1.03 -1.81", "Te 0.00 4.08 1.79", "Te 0.00 4.08 -1.78", "Mo 3.53 2.05 0.00", "Mo -3.52 -4.08 0.00", "Te -1.77 -5.11 1.81", "Te -1.78 -5.12 -1.81", "Te -3.54 -2.04 1.81", "Te -3.55 -2.05 -1.81", "Mo 0.00 -4.15 -0.01", "Te 1.77 -5.11 1.81", "Te 1.78 -5.12 -1.81", "Mo -1.82 -0.99 -0.01", "Te 0.00 -2.04 1.70", "Te 0.00 -2.04 -1.77", "Mo -3.53 2.05 0.00", "Te -1.77 1.02 1.81", "Te -1.77 1.03 -1.81", "Mo 3.52 -4.08 0.00", "Mo 1.82 -0.99 -0.01", "Te 3.54 -2.04 1.81", "Te 3.55 -2.05 -1.81"], "top_of_the_path": ["Sn 0.27 -1.11 1.44", "Mo -0.18 2.19 -0.03", "Te 1.65 1.33 1.92", "Te 1.60 1.18 -1.89", "Te -0.05 4.22 1.75", "Te -0.04 4.18 -1.86", "Mo 3.32 2.27 -0.08", "Mo -3.43 -4.01 0.06", "Te -1.85 -5.21 1.93", "Te -1.66 -5.01 -1.72", "Te -3.53 -1.96 1.82", "Te -3.49 -2.03 -1.83", "Mo 0.04 -4.26 0.28", "Te 1.93 -5.32 1.87", "Te 1.73 -5.11 -1.72", "Mo -1.95 -0.75 -0.02", "Te 0.24 -2.97 3.31", "Te 0.29 -1.94 -1.27", "Mo -3.59 2.10 -0.07", "Te -1.92 1.21 1.83", "Te -1.85 1.13 -1.90", "Mo 3.61 -4.25 0.00", "Mo 2.79 -0.45 -0.04", "Te 3.62 -2.24 1.83", "Te 3.65 -2.23 -1.90"]}, "notes_on_the_results": {"doubts": ["The top is a crossing of two electronic states, and not a smooth saddle. Other functionals would put that crossing elsewhere, so their single points there are probably too low."]}, "run_times": ["relaxation with r²SCAN+rVV10 in our DFT code (3 atoms): 9 s on 8 vCPUs (AMD EPYC).", "starting structures, relaxed by the learned potential PET-MAD-S 1.6 (63 atoms): 33 s on 4 vCPUs (AMD EPYC).", "r²SCAN+rVV10 relaxations in our DFT code, with searches for lower electronic states, 13 runs (63 to 64 atoms): 117 to 1,244 s each on 16 vCPUs (AMD EPYC).", "a search for resting places and paths, by the learned potential PET-MAD-S 1.6 (64 atoms): 1,217 s on 8 vCPUs (AMD EPYC).", "r²SCAN+rVV10 climbing elastic band in our DFT code, with a search for lower electronic states at its top, 8 runs (64 atoms): 1,095 to 5,800 s each on 16 vCPUs (AMD EPYC, Intel Xeon).", "single points in our DFT code, with searches for lower electronic states, by r²SCAN+rVV10, rev-vdW-DF2, RPBE, 4 runs (1 to 64 atoms): 136 to 973 s each on 16 vCPUs (AMD EPYC).", "HSE06+rVV10 single point in our DFT code, started from r²SCAN+rVV10's, with searches for lower electronic states, 4 runs (1 to 64 atoms): 23 to 92 s each on one H200.", "single points in our DFT code, with searches for lower electronic states, by r²SCAN+rVV10 (63 atoms): 1,970 s on 16 vCPUs (AMD EPYC).", "r²SCAN+rVV10 relaxation of the solid metal in our DFT code (2 atoms): 20 s on 8 vCPUs (AMD EPYC)."]}